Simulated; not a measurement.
{"formula": "YAsO3", "space_group": "R3m", "property": "piezoelectric response", "method": {"name": "r²SCAN, from the Berry phases and stresses of strained cells, the Born charges and the vibrations at Γ, at 0 K", "program": "dft", "known_error": "In our tests of r²SCAN on three crystals like wurtzite, d₃₃ was 2 to 20% from the measured one, and a soft crystal's coefficients, or those whose electrons' and atoms' parts largely cancel, can be much further off."}, "notes": ["The coefficients are the independent ones of one domain, in Voigt's notation, with x along a and y in the plane of a and b. e is for a held strain, and d for a free crystal. Both change sign in the inverted crystal.", "The remaining notes are on the crystal's structure and ground state.", "The gap in r²SCAN is typically 20 to 30% too narrow, by our tests."], "structure": {"cell": {"a": 6.092, "c": 8.114}, "sites": [["Y", "3a", 0, 0, 0], ["As", "3a", 0, 0, 0.3554], ["O", "9b", 0.1922, 0.8078, 0.8983]], "relaxed_in": "r²SCAN", "starting_structure": "a calculated one from the Alexandria database"}, "values": {"largest_longitudinal_e_C_per_m2": 0.56, "largest_longitudinal_d_pC_per_N": 8.3, "largest_shear_d_pC_per_N": 15.7, "size_of_hydrostatic_d_pC_per_N": 1.4, "largest_longitudinal_g_mV_m_per_N": 116, "largest_thickness_coupling_k2_percent": 3.2, "largest_shear_thickness_coupling_k2_percent": 9.8, "largest_clamped_film_e31f_C_per_m2": 0.52, "largest_harvesting_figure_GPa": 4.1, "e_C_per_m2": {"e15": -0.32, "e22": 0.36, "e31": -0.22, "e33": 0.13}, "d_pC_per_N": {"d15": -11.9, "d22": 5.1, "d31": -2.0, "d33": 5.3}, "elastic_constants_GPa": {"C11": 153, "C12": 101, "C13": 53.2, "C33": 62.9, "C44": 20.0, "C14": 8.1}}, "ground_state": {"method": "r²SCAN", "program": "dft", "energy_above_hull_meV_per_atom": 77, "magnetic_order": "none"}, "notes_on_the_results": {"notes": ["The longitudinal e is largest in size along (x, y, z) = (0.00, −0.92, 0.40), at −0.56 C/m². Of that, +0.41 comes from the electrons with the atoms held, and −0.97 from the atoms' shifts, to which the vibration at 285 cm⁻¹ (83% O and 16% Y, by kinetic energy) gives −0.59.", "A plate's most nearly longitudinal thickness vibration has a coupling k² of up to 3.2%, with the plate's normal along (x, y, z) = (0.00, −0.85, 0.53). Along it, the static permittivity with the cell held is 7.1, and the stiffness against stretching is 132 GPa. A shear thickness vibration's k² is up to 9.8%, with the normal along a. Its motion is along (x, y, z) = (0.00, 0.80, 0.60), with an e of 0.48 C/m² in size and a stiffness at zero field of 31.4 GPa. The static permittivity along that normal is 7.6.", "In a film that its substrate holds in the plane, the transverse coefficient e₃₁,f, which is the charge on its faces for a stretch in the plane, is up to 0.52 C/m² in size, with the film's normal along (x, y, z) = (0.00, −0.88, 0.47). With that normal, e₃₁,f is +0.52 C/m² for a stretch along (x, y, z) = (1.00, 0.00, 0.00), against +0.40 for one across that. Of the +0.52, −0.08 comes from the electrons with the atoms held, and +0.60 from the atoms' shifts, to which the vibration at 285 cm⁻¹ (83% O and 16% Y, by kinetic energy) gives +0.93. The harvesting figure e₃₁,f²/ε is up to 4.1 GPa, with the normal along (x, y, z) = (0.00, −0.87, 0.49), where the film's relative permittivity is 7.4.", "In size, the largest longitudinal d is 8.3 pC/N, along (x, y, z) = (0.00, −0.92, 0.38). The largest voltage coefficient g of a plate with electrodes on its faces, which is d over the free crystal's permittivity, both along its normal, is 116 mV m/N, along (x, y, z) = (0.00, −0.91, 0.42). The largest shear coefficient of any cut is 15.7 pC/N in size, with the field along a, and the shear in a plane that contains the field. The hydrostatic coefficient, which is the polarisation that an equal pressure on all sides gives, is 1.4 pC/N in size. For a field along the polar axis, in whichever sense gives the larger result, the least of the three principal strain coefficients is −2.0 pC/N."]}, "run_times": {"this_property": ["r²SCAN DFPT Γ-point phonons, permittivity and Born charges with their ground state (5 atoms, 108 k-points, further k-points of its own for the field's response): 23 s on 4 vCPUs (AMD EPYC).", "r²SCAN single point with Berry-phase polarisation, 5 runs (5 atoms, 6×6×6 k-mesh): 8 to 12 s each on 4 vCPUs (AMD EPYC), summing to 56 s.", "Together these used 5.3 vCPU-minutes."]}}